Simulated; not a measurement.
{"formula": "Ba7CaIr2O12", "space_group": "R32", "property": "surface energy and band edges", "of": {"face": "(1 1 -2 0)", "terminations": ["2 Ba, with 2 O at 0.17 Å beneath it as cut", "2 Ba, with 2 O at 0.23 Å beneath it as cut"]}, "method": {"name": "r²SCAN on a slab, with HSE06 for the band edges that are marked so", "program": "dft", "known_error": "Magnets with a gap are untested, and on ten faces of other crystals ionisation energies were on average 0.8 eV too low in r²SCAN and 0.4 eV off in HSE06, and up to 1.7 and 1.1 too low."}, "notes": ["The slab was started in the crystal's magnetic order, and no other was tried at the face.", "The moments are sizes, for each element's outermost atoms, however deep those lie. Each is within a sphere whose radius is about 0.4 of its atom's shortest bond, so a change in that bond at the face changes the value by that alone.", "The cut breaks 22.2 Ba–O (2.64 to 2.92 Å) bonds per nm², for the two new faces together.", "The slab's two sides differ, so its energy and stress are their means, and any pair of numbers is in the order of the terminations.", "The slab's atoms weren't shaken in DFT, so any distortion that orders the orbitals at the face may have been missed. In our tests with a U on six faces whose ions have a choice of orbitals, shaking lowered two surface energies, by 12 and 23%.", "The slab is bare and stoichiometric. A learned potential (PET-OMat) chose its cut and starting positions, from which r²SCAN relaxed it, with its middle held. A reconstruction may have been missed.", "The remaining notes are on the crystal's structure and ground state.", "The ground state's two gaps alone don't show whether spin–orbit coupling has inverted the bands.", "The magnetic orders were compared without spin–orbit coupling, which is strong on Ir, and can change which is lowest.", "r²SCAN can choose the wrong magnetic order, or give one to a crystal that really has none."], "caution": "Some of these results are doubtful; see the notes after them.", "values": {"mean_surface_energy_J_per_m2": 0.75, "ionisation_energy_eV": [2.1, 1.74], "electron_affinity_eV": [1.96, 1.6], "ionisation_energy_hse06_eV": [2.8, 2.4], "electron_affinity_hse06_eV": [1.47, 1.06], "mean_tensile_surface_stress_averaged_over_directions_N_per_m": 0.8, "outer_atoms_move_out_from_slab_middle_A": [{"Ba": -0.23}, {"Ba": -0.18}], "moment_within_spheres_of_topmost_atoms_μB": [{"Ir": 0.45}, {"Ir": 0.45}], "their_moment_within_spheres_in_the_crystal_μB": [{"Ir": 0.47}, {"Ir": 0.47}]}, "structure": {"cell": {"a": 10.262, "c": 12.195}, "sites": [["Ba", "3a", 0, 0, 0], ["Ba", "9d", 0.3645, 0, 0], ["Ba", "9e", 0.6385, 0, 0.5], ["Ca", "3b", 0, 0, 0.5], ["Ir", "6c", 0, 0, 0.2583], ["O", "18f", 0.0202, 0.1739, 0.1599], ["O", "18f", 0.0192, 0.8495, 0.6406]], "relaxed_in": "r²SCAN", "starting_structure": "a guess, made by putting other elements into another crystal's structure, and relaxing or resizing it with learned potentials", "slab": {"atoms": 66, "thickness_A": 15.4, "surface_cell": {"a": 7.16, "b": 10.07, "gamma": 91.6}}}, "ground_state": {"method": "r²SCAN", "program": "dft", "energy_above_hull_meV_per_atom": 8, "magnetic_order": "ferromagnetic", "kind_of_order_is_decided_in_this_method": false}, "notes_on_the_results": {"notes": ["The ionisation energy lies outside the usual range, so it may be wrong.", "The values leave out spin–orbit coupling, which takes the crystal's gap from 0.14 to 0.09 eV, and can move both band edges. If it inverts the bands, the real face may have states that cross the gap.", "The remaining notes are on the crystal's structure and ground state.", "The magnetic order is undecided, since the lowest states are too close to rank with confidence.", "The gap depends on the order: in r²SCAN and on the same k-points, another state, with opposed spins and no net moment, has a gap that is 0.19 eV wider.", "A distortion to a lower symmetry strains the crystal by up to 0.6% and shifts atoms by up to 0.04 Å, which is averaged out in the structure that is given.", "Without a U, the gap in r²SCAN of a compound with moments on an open d shell can be several times too narrow."]}, "run_times": {"this_property": ["The learned potential PET-OMat, first guess at the structure, which DFT may not use (22 atoms): 11 s on 4 vCPUs (AMD EPYC).", "The learned potential PET-OMat, screening and relaxations of candidate slabs, 4 runs: from 74 s (at most 96 atoms, 1 face) to 6.5 min (at most 96 atoms, 10 faces) on 16 vCPUs, summing to 13 min.", "r²SCAN single point, 22 runs (spin-polarised): from 13 s (22 atoms, 80 k-points) to 33 min (88 atoms, 48 k-points, cell with vacuum) on 16 vCPUs, summing to 3.0 h.", "r²SCAN relaxation in a fixed cell, 10 runs (spin-polarised, cell with vacuum): from 68 s (44 atoms, 12 k-points, 6 steps) to 21 min (88 atoms, 24 k-points, 7 steps) on 16 vCPUs, summing to 89 min.", "r²SCAN single point with band energies, 4 runs (spin-polarised): from 35 s (22 atoms, 48 k-points, bands at 1 k-point) to 16 min (88 atoms, 48 k-points, bands at 17 k-points, cell with vacuum) on 16 vCPUs, summing to 28 min.", "r²SCAN single point with band energies (22 atoms, 16 k-points, bands at 1 k-point, spin-polarised): 37 s on 4 vCPUs (Intel Xeon).", "HSE06 single point with band energies (22 atoms, 16 k-points, bands at 3 k-points, spin-polarised): 2.4 min on 16 vCPUs (AMD EPYC).", "HSE06 single point, 4 runs (spin-polarised, cell with vacuum): from 8.5 min (44 atoms, 9 k-points) to 23 min (66 atoms, 6 k-points) on 16 vCPUs (Intel Xeon), summing to 60 min.", "Together these used 99 vCPU-hours.", "These runs were for 4 cuts of its faces together."]}}